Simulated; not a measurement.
{"formula": "Rb2UO4", "space_group": "I4/mmm", "property": "Bader charges", "method": {"name": "r²SCAN, with Bader's analysis of the density", "program": "our DFT code", "known_error": "In our tests on over 100 crystals, our DFT code's and VASP's mean charges of an element differed by 0.01 e in the median, and by about 0.3 e at most, in perchlorates, where our DFT code's match a calculation with all the electrons."}, "notes": ["Sites are numbered by element in the order of the structure's list, and are given only where an element's atoms differ by 0.05 e or more.", "A Bader charge is not an oxidation state: in a salt it's usually smaller, and in an alloy it also counts how the atoms share the space.", "Our own script averages the atoms' charges, and gives any maximum of the density on a bond between two like atoms of a non-metal or metalloid to those atoms.", "The values leave out spin–orbit coupling.", "The remaining notes are on the crystal's structure and ground state.", "Where empty 5f levels set the gap, that in r²SCAN can be far narrower than a hybrid functional's, and we haven't tested it against measurement.", "With spin–orbit coupling a gap in r²SCAN is usually too narrow, so it needn't be nearer the real one than the gap without."], "caution": "The crystal's structure or ground state is in some doubt; see the notes after the results.", "structure": {"cell": {"a": 4.363, "c": 13.939}, "sites": [["Rb", "4e", 0, 0, 0.3468], ["U", "2a", 0, 0, 0], ["O", "4c", 0, 0.5, 0], ["O", "4e", 0, 0, 0.1384]], "relaxed_in": "r²SCAN", "starting_structure": "a calculated one from the Materials Project"}, "values": {"mean_charges_e": {"Rb": 0.86, "U": 2.96, "O": -1.17}, "charges_of_unlike_sites_e": {"O1": -1.21, "O2": -1.13}, "mean_basin_volumes_Å3": {"Rb": 26.0, "U": 14.2, "O": 16.3}}, "ground_state": {"method": "r²SCAN", "program": "our DFT code", "energy_above_hull_meV_per_atom": 0, "magnetic_order": "none"}, "notes_on_the_results": {"notes": ["The remaining notes are on the crystal's structure and ground state.", "Learned potentials relaxed some other structures of this formula and put them higher, and DFT didn't calculate them, so one may still be lower."]}, "run_times": {"this_property": ["Our DFT code, r²SCAN single point with Bader charges (7 atoms, 288 k-points): 11 s on 4 vCPUs (Intel Xeon)."]}}